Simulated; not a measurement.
{"formula": "TiO2", "space_group": "C2/m", "property": "elastic stiffness", "method": {"name": "r²SCAN, from the stresses under strains of about 1% with the atoms relaxed, at 0 K", "program": "dft", "known_error": "In our tests of r²SCAN on semiconductors and insulators without moments, the bulk modulus was typically 6% from the measured one (167 crystals), and the shear modulus 4%, mostly too high (57)."}, "notes": ["The constants are the independent ones, in Voigt's notation, with x along a and y in the plane of a and b.", "The first three moduli are a polycrystal's, as Hill's means of Reuss's and Voigt's bounds, and they give the sound speeds and the Debye temperature. The hydrostatic bulk modulus is a single crystal's, in the limit of zero pressure. The minimum conductivity is Cahill's estimate of what vibrations alone would carry in the same solid fully disordered, at high temperature, and isn't the crystal's.", "An elastically stable crystal can still have unstable vibrations.", "The remaining notes are on the crystal's structure and ground state.", "A crystal with this formula and space group has been made, but this one began from another, predicted structure, and needn't have the same arrangement of atoms.", "The gap in r²SCAN is typically 20 to 30% too narrow, by our tests."], "caution": "Some of these results are doubtful; see the notes after them.", "values": {"bulk_modulus_GPa": 173, "shear_modulus_GPa": 68.5, "young_modulus_GPa": 181, "poisson_ratio": 0.32, "elastically_stable": true, "elastic_constants_GPa": {"C11": 310, "C12": 140, "C13": 145, "C22": 450, "C23": 91.3, "C33": 175, "C44": 77.2, "C55": 30.9, "C66": 123, "C15": -25.7, "C25": -16.3, "C35": 3.5, "C46": -0.3}, "density_g_per_cm3": 4.03, "hydrostatic_bulk_modulus_GPa": 158, "bulk_modulus_bounds_GPa": [158, 188], "shear_modulus_bounds_GPa": [53.4, 83.5], "universal_anisotropy_index": 3.0, "bulk_over_shear_modulus": 2.52, "young_moduli_along_x_y_z_GPa": [157, 378, 96.3], "linear_compressibilities_along_x_y_z_per_TPa": [0.6, 1.12, 4.62], "longitudinal_sound_speed_km_per_s": 8.09, "transverse_sound_speed_km_per_s": 4.12, "mean_sound_speed_km_per_s": 4.62, "debye_temperature_K": 619, "minimum_lattice_thermal_conductivity_W_per_m_K": 1.8}, "measured": ["Measured on TiO2 (rutile, P42/mnm): Debye temperature 760 K.", "Measured on TiO2 (phase not stated): Debye temperature 760 K (limit as T approaches 0 K).", "Measured on TiO2 (phase not stated): Debye temperature 760 K (calorimetric, low-temperature limit).", "Measured on TiO2 (rutile, P42/mnm): Poisson's ratio 0.278.", "Measured on TiO2 (phase not stated): Poisson's ratio 0.28 (polycrystal, 298 K).", "Measured on TiO2 (rutile, P42/mnm): Poisson's ratio 0.27.", "Measured on TiO2 (tetragonal): Young's modulus 283 GPa.", "Measured on TiO2 (phase not stated): Young's modulus 280 GPa (typical, dense ceramic).", "Measured on TiO2 (tetragonal): Young's modulus 280 GPa.", "Measured on TiO2 (rutile, P42/mnm): bulk modulus 210 GPa.", "Measured on TiO2 (rutile, P42/mnm): bulk modulus 222 GPa (298 K).", "Measured on TiO2 (tetragonal): bulk modulus 215 GPa (single crystal, adiabatic, ultrasonic).", "Measured on TiO2 (rutile, P42/mnm): density 4.24 g/cm³.", "Measured on TiO2 (rutile, P42/mnm): density 4.25 g/cm³ (synthetic).", "Measured on TiO2 (rutile, P42/mnm): density 4.26 g/cm³ (specific gravity).", "Measured on TiO2 (rutile, P42/mnm): longitudinal speed of sound 9.262 km/s (single crystal, 298 K, Hill average from single-crystal constants, ultrasonic pulse).", "Measured on TiO2 (rutile, P42/mnm): longitudinal speed of sound 9.21 km/s.", "Measured on TiO2 (rutile, P42/mnm): longitudinal speed of sound 9.27 km/s (polycrystal).", "Measured on TiO2 (rutile, P42/mnm): shear modulus 113.1 GPa.", "Measured on TiO2 (phase not stated): shear modulus 112 GPa.", "Measured on TiO2 (rutile, P42/mnm): shear modulus 112.04 GPa (single crystal, 298 K, Hill average from single-crystal constants, ultrasonic pulse).", "Measured on TiO2 (rutile, P42/mnm): transverse speed of sound 5.04 km/s (isotropic polycrystalline average).", "Measured on TiO2 (rutile, P42/mnm): transverse speed of sound 5.076 km/s (single crystal, 298 K, Hill average from single-crystal constants, Brillouin scattering).", "Measured on TiO2 (rutile, P42/mnm): transverse speed of sound 5400 m/s (average value)."], "structure": {"cell": {"a": 14.162, "b": 2.963, "c": 4.703, "beta": 91.51}, "sites": [["Ti", "2a", 0, 0, 0], ["Ti", "4i", 0.3418, 0, 0.484], ["O", "4i", 0.0981, 0, 0.3046], ["O", "4i", 0.2246, 0, 0.7008], ["O", "4i", 0.4367, 0, 0.1878]], "relaxed_in": "r²SCAN", "starting_structure": "a calculated one from the Materials Project"}, "ground_state": {"method": "r²SCAN", "program": "dft", "energy_above_hull_meV_per_atom": 48, "magnetic_order": "none"}, "notes_on_the_results": {"notes": ["The crystal is so anisotropic that its polycrystal's shear modulus, and what follows from that, is only a rough guide.", "The remaining notes are on the crystal's structure and ground state.", "The crystal lies 48 meV per atom above another structure of this formula, a measured one (COD 7206075) in space group I4_1/amd.", "Another structure of this formula, a measured one (COD 9001681) in space group P4_2/mnm, lies 34 meV per atom below the crystal."]}, "run_times": {"this_property": ["r²SCAN relaxation in a fixed cell for the elastic constants, 9 runs (9 atoms, 200 k-points): from 6 s (4 steps) to 34 s (7 steps) on 16 vCPUs, summing to 1.9 min."]}}